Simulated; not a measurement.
{"formula": "CuGaAl", "space_group": "P4_2/mmc", "property": "orbital make-up of the electronic states", "method": {"name": "r²SCAN, with Löwdin's projections of the states", "program": "our DFT code", "known_error": "In our tests on 61 crystals, our DFT code and VASP agreed within 0.05 eV on a centre and 1 point on a share nine times in ten, but another choice of orbitals often changes a share by 10 to 60% of itself, and typically moves a centre by 0.1 eV, or by 0.3 for an early metal's d and 0.7 for a metal's p."}, "notes": ["Our DFT code projects the states on free atoms' orbitals, made orthogonal by Löwdin's method, and our own script averages over energy, so counts and shares are approximate.", "A shell's centre is the mean energy of the middle 80% of its filled states, over all its element's atoms, and its marks are the means around their 10% and 90% points. Its count includes its share of the bonds, so a formally empty shell has one too.", "Energies are from the Fermi level, and states are counted down to −12 eV, or −17 for Ga 4s, Ga 4p and Al 3p. A shell may have gaps between its marks, so its centre is a mean and needn't be a level. Weight in a distant band can pull a mark far out, and the centre too.", "Densities of states are of both spins, and are converged to about 5%, except beside narrow peaks and in dips. Those at the Fermi level are averaged over about 0.1 eV, so beside a steep edge they take in its tail.", "The rest of the states lies in shells that aren't named, such as most elements' outer s, or in no orbital, as between the atoms. Most metals' empty p shells aren't projected on, so their neighbours' counts and shares take in part of that weight."], "structure": {"cell": {"a": 4.031, "c": 5.785}, "sites": [["Cu", "2c", 0, 0.5, 0], ["Ga", "2e", 0, 0, 0.25], ["Al", "2f", 0.5, 0.5, 0.25]], "relaxed_in": "r²SCAN", "starting_structure": "a calculated one from the Open Quantum Materials Database"}, "values": {"filled_shells": {"Cu 3d": {"electrons_per_atom": 9.7, "centre_eV": -4.21, "lower_mark_eV": -5.1, "upper_mark_eV": -3.3}, "Ga 4s": {"electrons_per_atom": 1.1, "centre_eV": -6.65, "lower_mark_eV": -9.8, "upper_mark_eV": -1.9}, "Ga 4p": {"electrons_per_atom": 2.3, "centre_eV": -3.67, "lower_mark_eV": -8.0, "upper_mark_eV": -0.7}, "Al 3p": {"electrons_per_atom": 2.2, "centre_eV": -3.76, "lower_mark_eV": -8.5, "upper_mark_eV": -0.7}}, "states_at_the_fermi_level_per_eV_per_atom": 0.28, "mean_states_per_eV_per_atom_in_ranges_from_the_fermi_level": {"−1.5 to 0 eV": 0.32, "−0.3 to 0 eV": 0.29, "0 to 0.3 eV": 0.27, "0 to 1.5 eV": 0.25}, "shares_at_the_fermi_level_percent": {"Ga 4p": 38, "Al 3p": 32, "Cu 3d": 8, "Ga 4s": 7, "the rest": 14}, "states_at_the_fermi_level_per_eV_per_atom_of_its_element": {"Cu 3d": 0.066, "Ga 4s": 0.058, "Ga 4p": 0.32, "Al 3p": 0.27}}, "ground_state": {"method": "r²SCAN", "program": "our DFT code", "energy_above_hull_meV_per_atom": 10, "magnetic_order": "none"}, "notes_on_the_results": {"notes": ["Within 1.5 eV of the Fermi level the density of states, per eV and atom and averaged over about 0.1 eV, is highest (0.38) at the lower end of that range. Within 1.5 eV of the Fermi level it is lowest (0.21) at +1.25 eV.", "The remaining notes are on the crystal's structure and ground state.", "The crystal lies 10 meV per atom above another structure of this formula, one from Alexandria in space group F-43m."]}, "run_times": {"this_property": ["Our DFT code, r²SCAN single point with density of states (6 atoms, 486 k-points, 3,072-point k-mesh for the density of states): 36 s on 4 vCPUs (Intel Xeon)."]}}